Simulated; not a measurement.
{"material": "amorphous SiO₂/largely crystalline HfO₂ with an oxide layer of 75% Rb and 25% Nb", "family": "dipole layers between amorphous silica and largely crystalline hafnia", "design": {"dopant": "Nb", "codopant": "Rb", "share": 75}, "added_cations_1e14_per_cm2": {"Nb": 1.81, "Rb": 5.44}, "method": "Learned potentials made this structure. NEP89 quenched the two films, and PET-MAD relaxed them, and then, with every mass set to 25 u, melted the middle of the stack at 5000 K, held it at 3200 K for 4.5 ps, cooled it to 1400 K in 9 ps and then to 100 K, and relaxed it. r²SCAN at 500 eV (PAW, Γ point, dipole correction) then relaxed it for up to 12 steps, towards 0.12 eV/Å. Atoms tagged 0 stayed where the potentials put them, and those tagged 2 moved as one body. The undoped stacks' and crystalline oxides' values were calculated beforehand in the DFT code, with the same PAW files. A threshold shift is the vacuum step of a blank, which is the same stack with a layer of HfO₂, less this stack's.", "check_against_measurements": "This method missed its check: for six elements, differences between mean shifts were 0.32 V off, where 0.25 was allowed and predicting no change gives 0.44. That supports a large change's direction, and not its size. The other quantities are unchecked. No measured shift was compared for Nb. No measured shift was compared for Rb.", "limits": "There is no silicon channel, gate metal or fixed charge, and the layer was put at the interface by hand. The potentials have no explicit long-range electrostatics. PET-MAD's energies favour large dipoles more than r²SCAN's do, so it probably exaggerates differences between layers. The slab's free faces can set its gap. The melt's height is fixed by an assumed volume for each oxide, which the added thickness mostly repeats.", "note": "This is one small glass. Its step scatters from glass to glass by 0.6 to 1.2 V, depending on the layer, so only the mean of many is a prediction. A state's shares are as the DFT code divides it among the atoms, and another division would give other shares.", "zero_of_the_shifts": "The blank only adds HfO₂ to HfO₂, which should shift nothing, yet its vacuum step lies 0.26 ± 0.05 V from that of the stack with no layer, for an unknown cause. So the zero of these shifts is unsure by about that much, and those from the blank were mostly more negative than the measured ones.", "threshold_shift_of_all_cells_V": {"mean": -1.664, "standard_error": 0.115, "cells": 126, "mean_from_the_stack_with_no_layer": -1.396}, "r2SCAN": {"vacuum_step_hafnia_less_silica_eV": -1.08, "slab_gap_eV": 2.86, "highest_filled_state_shares": {"O": 0.95, "Si": 0.04, "Hf": 0.0, "Rb": 0.01, "Nb": 0.0}, "lowest_empty_state_shares": {"O": 0.32, "Si": 0.02, "Hf": 0.05, "Rb": 0.01, "Nb": 0.6}, "threshold_shift_V": -0.761, "largest_force_left_eV_per_angstrom": 0.112, "dopants": {"Nb": {"effective_coordination_number": 4.39, "oxygen_bond_angstrom": 1.9, "share_of_its_oxygens_on_Si": 0.6, "share_of_its_oxygens_on_Hf": 0.3}, "Rb": {"effective_coordination_number": 5.18, "oxygen_bond_angstrom": 2.897, "share_of_its_oxygens_on_Si": 0.7, "share_of_its_oxygens_on_Hf": 0.33}}, "Si_O_Si_bridges": 42, "oxygens_on_one_Si": 12, "O_O_bonds": 0}, "structure_from_the_learned_potentials": {"cell_angstrom": [10.5, 10.5, 30.0], "elements": "O Si O Si O O Si Si O Si O Si O O O O Si O O O O Si Si O O O Si O O O O O Si O O O O Si O O O O Si O O Si Si Si O O O Si O O Si O O O O O O Si Si O O O O O Si Si Si Si O Hf O O Hf O O O Hf Hf O O O Hf O Hf O Hf O O Hf O O O O Hf O O O O O Hf Hf O O Hf Hf O O Hf Hf O Hf O O Hf O O O O O O O O Hf O Hf O Hf O O O O O O Hf O O O Hf Hf Hf Rb Rb O O O Rb O Rb O O O Rb Rb Nb O Nb", "tags": "0011100001111100010101111001100101010111011010111111001101100000000000111122222221121211112122221211111121212222222221211112222111221212111121111111111111111111", "positions_angstrom": [[10.264, 2.8, 5.592], [2.263, 7.018, 7.137], [8.095, 9.788, 17.016], [5.638, 10.275, 10.021], [6.552, 2.876, 12.995], [3.798, 2.827, 8.382], [10.419, 5.594, 7.632], [8.931, 3.667, 6.101], [3.517, 6.931, 6.134], [5.509, 7.102, 17.684], [2.293, 8.41, 11.07], [3.963, 2.395, 9.956], [3.486, 6.09, 10.913], [5.497, 5.36, 12.371], [2.628, 7.058, 8.717], [5.298, 7.05, 7.957], [6.586, 6.3, 8.55], [9.445, 1.847, 9.78], [7.691, 7.498, 8.615], [8.786, 5.626, 10.592], [1.378, 5.684, 6.953], [0.049, 2.211, 14.253], [3.419, 9.149, 11.993], [5.144, 1.318, 10.254], [0.48, 0.247, 10.892], [4.754, 1.205, 6.44], [3.985, 2.627, 6.777], [9.017, 10.005, 8.828], [0.8, 3.372, 14.993], [5.816, 10.239, 8.411], [1.142, 0.468, 6.222], [3.943, 8.368, 13.24], [9.658, 3.0, 8.662], [2.702, 0.075, 12.406], [2.437, 2.69, 6.229], [6.786, 7.677, 18.521], [10.167, 6.987, 8.409], [5.929, 4.315, 13.514], [4.598, 9.404, 10.863], [7.058, 9.56, 10.448], [7.506, 3.908, 5.315], [0.863, 6.349, 10.666], [8.216, 8.794, 9.549], [3.308, 9.922, 7.532], [8.997, 2.626, 13.867], [5.055, 7.336, 6.37], [10.308, 0.346, 9.409], [9.831, 6.664, 10.074], [6.042, 5.773, 9.961], [7.522, 0.516, 14.182], [9.303, 8.158, 10.576], [4.865, 5.265, 10.892], [1.452, 8.335, 6.629], [1.031, 9.946, 8.629], [2.299, 7.018, 10.292], [2.525, 1.992, 10.651], [5.306, 8.948, 6.147], [4.438, 3.73, 10.716], [5.679, 6.347, 16.285], [5.923, 6.235, 5.505], [10.247, 4.506, 8.814], [1.723, 9.815, 7.207], [6.281, 4.722, 6.076], [6.855, 5.044, 7.565], [4.933, 3.802, 6.148], [8.547, 2.899, 7.484], [9.44, 5.187, 6.411], [0.447, 2.175, 8.077], [0.943, 2.064, 6.508], [4.836, 10.209, 7.105], [1.632, 1.041, 11.684], [7.456, 2.167, 14.163], [4.175, 5.358, 21.012], [0.672, 9.317, 19.502], [0.671, 6.433, 24.622], [0.666, 8.875, 24.683], [9.42, 2.487, 24.261], [2.416, 6.482, 22.663], [4.166, 6.432, 24.62], [2.418, 1.235, 22.679], [2.417, 7.728, 24.252], [4.08, 4.089, 19.255], [9.546, 5.386, 19.089], [9.417, 9.207, 22.87], [2.289, 8.171, 19.036], [5.92, 2.487, 24.261], [4.106, 0.119, 20.998], [5.941, 1.5, 20.541], [7.686, 7.956, 20.771], [2.46, 6.743, 20.528], [5.914, 6.486, 22.662], [2.351, 2.902, 18.952], [0.67, 5.07, 23.145], [2.418, 3.953, 22.864], [7.668, 8.875, 24.685], [0.668, 3.632, 24.68], [4.504, 8.356, 17.561], [9.417, 7.731, 24.254], [7.715, 0.094, 20.942], [4.316, 7.947, 20.574], [5.158, 5.942, 18.826], [7.571, 5.357, 20.851], [4.138, 2.609, 20.736], [9.426, 6.796, 20.542], [4.168, 10.322, 23.161], [0.717, 0.098, 21.058], [9.42, 6.483, 22.666], [0.702, 4.083, 19.477], [7.669, 10.323, 23.164], [5.919, 3.958, 22.866], [7.669, 1.19, 24.638], [2.418, 2.485, 24.261], [0.668, 10.322, 23.162], [9.422, 3.953, 22.862], [7.671, 5.069, 23.143], [0.671, 1.188, 24.638], [4.166, 8.873, 24.682], [9.461, 1.477, 20.58], [4.169, 1.187, 24.637], [7.384, 4.522, 17.426], [9.557, 8.146, 18.962], [2.324, 5.389, 19.051], [0.702, 2.638, 20.9], [5.919, 9.211, 22.874], [7.671, 3.632, 24.676], [5.918, 1.239, 22.679], [5.917, 7.729, 24.252], [2.367, 0.171, 18.973], [7.821, 9.427, 19.168], [10.349, 0.784, 15.106], [4.168, 5.069, 23.145], [2.417, 9.208, 22.87], [9.092, 8.558, 14.651], [9.419, 1.234, 22.68], [0.663, 7.868, 20.922], [7.666, 6.435, 24.616], [5.894, 10.467, 19.092], [2.438, 1.514, 20.557], [0.699, 5.361, 21.049], [7.755, 2.568, 20.818], [4.167, 3.63, 24.677], [7.878, 3.985, 19.308], [4.007, 9.439, 19.235], [5.995, 6.785, 20.577], [8.886, 6.599, 16.606], [3.026, 7.332, 15.441], [7.025, 5.026, 14.473], [6.828, 2.591, 15.599], [9.551, 0.13, 19.087], [9.41, 5.306, 13.103], [5.979, 3.121, 19.224], [6.658, 8.007, 12.923], [4.476, 3.898, 17.199], [0.902, 1.924, 12.844], [9.545, 2.872, 18.993], [2.803, 1.854, 16.27], [2.427, 4.339, 12.968], [8.786, 10.146, 15.356], [4.696, 4.048, 14.528], [5.987, 4.304, 16.2]]}, "structure_after_r2SCAN": {"cell_angstrom": [10.5, 10.5, 30.0], "elements": "O Si O Si O O Si Si O Si O Si O O O O Si O O O O Si Si O O O Si O O O O O Si O O O O Si O O O O Si O O Si Si Si O O O Si O O Si O O O O O O Si Si O O O O O Si Si Si Si O Hf O O Hf O O O Hf Hf O O O Hf O Hf O Hf O O Hf O O O O Hf O O O O O Hf Hf O O Hf Hf O O Hf Hf O Hf O O Hf O O O O O O O O Hf O Hf O Hf O O O O O O Hf O O O Hf Hf Hf Rb Rb O O O Rb O Rb O O O Rb Rb Nb O Nb", "tags": "0011100001111100010101111001100101010111011010111111001101100000000000111122222221121211112122221211111121212222222221211112222111221212111121111111111111111111", "positions_angstrom": [[10.264, 2.8, 5.592], [2.263, 7.018, 7.137], [8.802, 10.024, 17.256], [5.679, 10.276, 10.014], [6.739, 2.988, 13.237], [3.798, 2.827, 8.382], [10.419, 5.594, 7.632], [8.931, 3.667, 6.101], [3.517, 6.931, 6.134], [6.394, 7.451, 17.923], [2.372, 8.337, 11.146], [4.041, 2.393, 9.945], [3.558, 6.044, 10.914], [5.558, 5.315, 12.441], [2.628, 7.058, 8.717], [5.298, 7.05, 7.957], [6.586, 6.3, 8.55], [9.453, 1.854, 9.785], [7.691, 7.498, 8.615], [8.853, 5.652, 10.677], [1.378, 5.684, 6.953], [0.337, 2.247, 14.264], [3.522, 9.123, 11.999], [5.231, 1.328, 10.253], [0.528, 0.282, 10.898], [4.754, 1.205, 6.44], [3.985, 2.627, 6.777], [9.038, 10.018, 8.827], [1.129, 3.376, 15.015], [5.816, 10.239, 8.411], [1.142, 0.468, 6.222], [4.157, 8.398, 13.23], [9.658, 3.0, 8.662], [2.775, 0.037, 12.389], [2.437, 2.69, 6.229], [7.667, 7.994, 18.788], [10.167, 6.987, 8.409], [6.146, 4.465, 13.688], [4.608, 9.397, 10.791], [7.094, 9.56, 10.442], [7.506, 3.908, 5.315], [0.912, 6.346, 10.646], [8.245, 8.794, 9.535], [3.308, 9.922, 7.532], [9.288, 2.703, 13.888], [5.055, 7.336, 6.37], [10.328, 0.36, 9.423], [9.875, 6.673, 10.086], [6.102, 5.785, 9.989], [7.715, 0.68, 14.454], [9.342, 8.174, 10.562], [4.957, 5.239, 10.94], [1.452, 8.335, 6.629], [1.031, 9.946, 8.629], [2.366, 6.982, 10.307], [2.618, 1.955, 10.615], [5.306, 8.948, 6.147], [4.54, 3.709, 10.718], [6.589, 6.717, 16.506], [5.923, 6.235, 5.505], [10.247, 4.506, 8.814], [1.723, 9.815, 7.207], [6.281, 4.722, 6.076], [6.855, 5.044, 7.565], [4.933, 3.802, 6.148], [8.547, 2.899, 7.484], [9.44, 5.187, 6.411], [0.447, 2.175, 8.077], [0.943, 2.064, 6.508], [4.836, 10.209, 7.105], [1.735, 1.029, 11.662], [7.762, 2.317, 14.325], [5.056, 5.727, 21.247], [1.544, 9.67, 19.742], [1.556, 6.81, 24.86], [1.551, 9.252, 24.921], [10.306, 2.864, 24.498], [3.302, 6.859, 22.901], [5.052, 6.809, 24.858], [3.303, 1.612, 22.917], [3.302, 8.105, 24.49], [4.952, 4.446, 19.508], [10.403, 5.731, 19.314], [10.302, 9.584, 23.108], [3.167, 8.525, 19.281], [6.805, 2.864, 24.499], [4.981, 0.482, 21.228], [6.813, 1.856, 20.776], [8.568, 8.324, 21.028], [3.343, 7.108, 20.766], [6.8, 6.863, 22.9], [3.22, 3.263, 19.204], [1.555, 5.446, 23.383], [3.303, 4.33, 23.102], [8.554, 9.252, 24.923], [1.554, 4.008, 24.917], [5.384, 8.695, 17.79], [10.303, 8.108, 24.491], [8.592, 0.471, 21.188], [5.202, 8.309, 20.798], [6.029, 6.291, 19.056], [8.44, 5.711, 21.055], [5.013, 2.974, 20.991], [10.297, 7.15, 20.773], [5.053, 10.698, 23.399], [1.594, 0.465, 21.285], [10.306, 6.86, 22.904], [1.566, 4.437, 19.738], [8.554, 10.7, 23.401], [6.805, 4.334, 23.104], [8.554, 1.566, 24.876], [3.304, 2.861, 24.499], [1.553, 10.698, 23.4], [10.307, 4.33, 23.1], [8.557, 5.446, 23.38], [1.557, 1.564, 24.876], [5.051, 9.25, 24.919], [10.326, 1.835, 20.807], [5.054, 1.564, 24.874], [8.196, 4.792, 17.561], [10.431, 8.487, 19.197], [3.189, 5.75, 19.301], [1.568, 3.002, 21.148], [6.804, 9.588, 23.112], [8.557, 4.009, 24.914], [6.804, 1.616, 22.917], [6.802, 8.106, 24.49], [3.249, 0.528, 19.206], [8.687, 9.771, 19.418], [10.653, 0.808, 15.068], [5.053, 5.446, 23.382], [3.302, 9.584, 23.108], [9.273, 8.651, 14.774], [10.304, 1.61, 22.918], [1.536, 8.236, 21.159], [8.552, 6.811, 24.854], [6.774, 10.807, 19.346], [3.313, 1.871, 20.795], [1.563, 5.734, 21.285], [8.627, 2.945, 21.024], [5.053, 4.007, 24.915], [8.736, 4.329, 19.491], [4.884, 9.795, 19.463], [6.88, 7.142, 20.811], [9.775, 6.956, 16.883], [3.921, 7.355, 15.629], [7.344, 5.261, 14.449], [7.358, 2.899, 15.785], [10.405, 0.475, 19.316], [9.771, 5.381, 13.129], [6.836, 3.453, 19.442], [6.958, 8.007, 12.919], [5.28, 4.31, 17.451], [1.099, 1.986, 12.812], [10.416, 3.222, 19.213], [3.41, 2.408, 16.457], [2.764, 4.284, 13.089], [9.091, 10.26, 15.465], [5.051, 4.352, 14.854], [6.74, 4.672, 16.38]]}, "run_times": ["melt and quench of 2 cells with the learned potential PET-MAD, 64 runs (160 atoms): 2,134 to 6,205 s each on 4 vCPUs (AMD EPYC, Intel Xeon).", "r²SCAN relaxation, 126 runs (160 atoms): 122 to 906 s each on 16 vCPUs (AMD EPYC, Intel Xeon).", "HSE06 single point, 4 runs (160 atoms): 405 to 897 s each on 16 vCPUs (AMD EPYC, Intel Xeon)."]}